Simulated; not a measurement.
{"formula": "TiSb2", "space_group": "I4/mcm", "property": "vacancy", "of": {"defect": "Ti vacancy", "charge": 0}, "method": {"name": "r²SCAN supercell, relaxed in a fixed cell", "program": "dft", "known_error": "In 25 pure metals the vacancy's energy was 0.3 eV from the measured one on average and up to 1.1 eV off; no alloy or metallic compound was checked, and of magnetic compounds only two oxides, whose O vacancies were 0.3 and 0.9 eV too high."}, "notes": ["It is in a supercell of 48 atoms that repeats every 11.1 Å.", "In the compound the chemical potential of Ti is at most its element's, and wherever it is lower, the vacancy costs less by as much.", "The values leave out spin–orbit coupling."], "caution": "Some of these results are doubtful; see the notes after them.", "structure": {"cell": {"a": 6.695, "c": 5.804}, "sites": [["Ti", "4a", 0, 0, 0.25], ["Sb", "8h", 0.1518, 0.6518, 0]], "relaxed_in": "r²SCAN", "starting_structure": "a measured one from the Crystallography Open Database"}, "values": {"formation_energy_with_its_atom_put_in_its_element_eV": 2.2, "the_same_with_no_atom_moved_eV": 2.35, "element_as": "ω-Ti (space group P6/mmm, lower in r²SCAN than its usual form)", "change_of_net_moment_muB": 0.0}, "ground_state": {"method": "r²SCAN", "program": "dft", "energy_above_hull_meV_per_atom": 0, "magnetic_order": "none"}, "notes_on_the_results": {"notes": ["The energy with no atom moved is rough, since it adds the gain by relaxing as found on the relaxation's coarser k-points.", "Relaxing moves the nearest atoms: 2 Ti by 0.04 Å inwards; 8 Sb by 0.02 Å outwards.", "The final run's finer k-points raised the vacancy's energy by 0.11 eV, which is included. A learned potential (PET-OMat) gave DFT its first guess, and found no other low minimum by pushing the atoms around this vacancy.", "The remaining notes are on the crystal's structure and ground state.", "Learned potentials relaxed some other structures of this formula and put them higher, and DFT didn't calculate them, so one may still be lower."]}, "run_times": {"this_property": ["The learned potential PET-OMat, relaxations of a supercell with a vacancy (47 atoms, 1 defect position): 24 s on 16 vCPUs (AMD EPYC).", "r²SCAN relaxation in a fixed cell, 2 runs (3×3×3 k-mesh, 4 steps): 49 s (48 atoms) and 2.0 min (47 atoms) on 16 vCPUs (Intel Xeon).", "r²SCAN single point, 4 runs (47 atoms): from 31 s (3×3×3 k-mesh) to 2.2 min (3×3×3 k-mesh, spin-polarised) on 16 vCPUs (Intel Xeon), summing to 5.5 min.", "r²SCAN single point, 2 runs (6 atoms): 3 s (6×6×6 k-mesh) and 17 s (1,152 k-points) on 4 vCPUs (AMD EPYC).", "Together these used 2.4 vCPU-hours.", "Its runs, timed or not, include those on the perfect crystal, but not any shared ones behind its element's energy."]}}